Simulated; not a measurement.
{"formula": "La3Ga2Sn3", "space_group": "Cmcm", "property": "surface energy and work function", "of": {"face": "(1 1 1)", "termination": "La, with La at 0.52 Å and Ga at 0.72 Å beneath it as cut"}, "method": {"name": "r²SCAN on a slab", "program": "dft", "known_error": "In our r²SCAN tests, work functions were 0.2 eV too low on average and up to 0.7 (37 faces of 16 crystals), and five elements' mean surface energies within 21% of measurement; compounds' are untested."}, "notes": ["The surface stress is rough: in our test on one face of a metal, it went from 0.8 to 1.9 N/m with the mesh and the thickness.", "The cut breaks 12.5 La–Sn (3.26 to 3.52 Å) and 7.5 La–Ga (3.10 to 3.48 Å) bonds per nm², for the two new faces together.", "The slab is bare and stoichiometric. A learned potential (PET-OMat) chose its cut and starting positions, from which r²SCAN relaxed it. A reconstruction may have been missed, and no other thickness was tried.", "The values leave out spin–orbit coupling."], "structure": {"cell": {"a": 10.301, "b": 8.311, "c": 10.269}, "sites": [["La", "4c", 0, 0.1409, 0.25], ["La", "8e", 0.2964, 0, 0], ["Ga", "8f", 0, 0.192, 0.5492], ["Sn", "4c", 0, 0.5332, 0.25], ["Sn", "8g", 0.1966, 0.79, 0.25]], "relaxed_in": "r²SCAN", "starting_structure": "a guess, made by putting other elements into another crystal's structure, and relaxing or resizing it with learned potentials", "slab": {"atoms": 32, "thickness_A": 10.9, "surface_cell": {"a": 6.62, "b": 12.22, "gamma": 83.4}}}, "values": {"surface_energy_J_per_m2": 0.89, "work_function_eV": 2.87, "tensile_surface_stress_averaged_over_directions_N_per_m": 0.7, "outer_atoms_move_out_from_slab_middle_A": {"La": -0.24}}, "ground_state": {"method": "r²SCAN", "program": "dft", "energy_above_hull_meV_per_atom": 14, "magnetic_order": "none"}, "notes_on_the_results": {"notes": ["Another cut of this face gives 0.89 J/m²."]}, "run_times": {"this_property": ["The learned potential PET-OMat, first guess at the structure, which DFT may not use (16 atoms): 11 s on 4 vCPUs (AMD EPYC).", "The learned potential PET-OMat, screening and relaxations of candidate slabs, 3 runs (at most 112 atoms): from 28 s (1 face) to 4.1 min (14 faces) on 16 vCPUs, summing to 5.7 min.", "r²SCAN relaxation in a fixed cell, 6 runs (cell with vacuum): from 21 s (16 atoms, 36 k-points, 6 steps) to 2.4 min (32 atoms, 18 k-points, 6 steps) on 16 vCPUs, summing to 8.2 min.", "r²SCAN single point, 10 runs: from 18 s (16 atoms, 81 k-points, cell with vacuum) to 2.4 min (32 atoms, 42 k-points, cell with vacuum) on 16 vCPUs, summing to 12 min.", "Together these used 6.8 vCPU-hours.", "These runs were for 6 cuts of its faces together."]}}